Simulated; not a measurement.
{"formula": "LaTeF", "space_group": "P6_3/mmc", "property": "relaxed structure and formation energy", "method": {"name": "r²SCAN", "program": "dft", "known_error": "On oxides and halides in our tests, it missed measured formation enthalpies by 0.07 eV per atom and volumes by 1% on average. Its competing phases and elements may have used any of our builds. Put on one zero, their energies agreed within 0.13 meV per atom in nine of ten, but about one magnetic run in fifty ended in another state."}, "notes": ["A learned potential took the relaxation's first steps, and DFT finished it. No distortion of lower symmetry was looked for, except any that an order of spins or orbitals brings, so the crystal may be unstable against one.", "The values with spin–orbit coupling rest on a further run, with no atom moved. All the others leave it out.", "The hull is built from a list of measured and predicted phases of these elements, in the same method. Most of those were relaxed by a learned potential and then loosely by DFT, which in a few left the potential's cell as it was.", "The formation energy is relative to double hcp La, trigonal Te and F₂ molecules.", "The gap in r²SCAN is typically 20 to 30% too narrow, by our tests.", "With spin–orbit coupling a gap in r²SCAN is usually too narrow, so it needn't be nearer the real one than the gap without."], "structure": {"cell": {"a": 4.312, "c": 9.073}, "sites": [["La", "2c", "1/3", "2/3", 0.25], ["Te", "2a", 0, 0, 0], ["F", "2d", "1/3", "2/3", 0.75]], "relaxed_in": "r²SCAN", "before_relaxation": {"source": "a calculated one, made by putting other elements into a structure from the Materials Project or the Crystallography Open Database and relaxing it with the learned potential PET-OMat", "space_group": "P6_3/mmc", "cell": {"a": 4.312, "c": 9.148}, "sites": [["La", "2c", "1/3", "2/3", 0.25], ["Te", "2a", 0, 0, 0], ["F", "2d", "1/3", "2/3", 0.75]]}}, "values": {"formation_energy_eV_per_atom": -3.061, "energy_above_hull_meV_per_atom": 9, "cohesive_energy_eV_per_atom": 5.42, "band_gap_eV": 1.27, "gap_is_direct": true, "least_direct_gap_eV": 1.27, "density_g_per_cm3": 6.49, "volume_Å3_per_atom": 24.34, "magnetic_order": "none", "formation_energy_with_spin_orbit_eV_per_atom": -3.057, "band_gap_with_spin_orbit_eV": 1.01, "least_direct_gap_with_spin_orbit_eV": 1.01, "dimensions_of_bonding": 3, "is_polar": false, "nearest_neighbours_Å": {"La–F": 2.49, "La–Te": 3.37}, "neighbours": {"La": "3 F at 2.49 Å and 6 Te at 3.37 Å [LaF₃Te₆ tricapped trigonal prism]", "Te": "6 La at 3.37 Å", "F": "3 La at 2.49 Å"}, "lowest_mixture_of_other_formulas": [{"formula": "La2TeF4", "space_group": "R-3m", "share_of_atoms": 0.583, "formation_energy_eV_per_atom": -3.904, "structure_is_from": "Alexandria"}, {"formula": "La2Te3", "space_group": "Pnma", "share_of_atoms": 0.417, "formation_energy_eV_per_atom": -1.886, "structure_is_by_analogy": true}], "energy_above_that_mixture_meV_per_atom": 2}, "notes_on_the_results": {"notes": ["Through its 6 Te and 3 F, La shares faces with 6 La, edges with 6 La, and corners with 6 La.", "The crystal lies 9 meV per atom above another structure of this formula, one from OQMD in space group P-6m2. That structure has a formation energy of −3.070 eV per atom and 24.4 Å³ per atom, and is listed with 3 atoms in its primitive cell. On its own mesh of k-points, that structure's gap is 1.1 eV in r²SCAN.", "The relaxed crystal is itself among the listed phases, one built by analogy with a form of LaSeF.", "No moments survive from a start with parallel spins.", "The band gap is direct, at Γ."]}, "run_times": {"relaxation_and_ground_state": ["r²SCAN single point, 3 runs (6 atoms): from 6 s (81 k-points, spin-polarised) to 8 s (324 k-points) on 4 vCPUs (AMD EPYC), summing to 20 s.", "r²SCAN relaxation (6 atoms, 81 k-points, 5 steps): 10 s on 4 vCPUs (AMD EPYC).", "r²SCAN single point with band energies, 2 runs (6 atoms, 81 k-points): 6 s (bands at 3 k-points) and 7 s (bands at 60 k-points) on 4 vCPUs (AMD EPYC).", "r²SCAN+SOC single point with band energies (6 atoms, 75 k-points, bands at 7 k-points): 12 s on 4 vCPUs (AMD EPYC).", "r²SCAN+SOC single point with band energies (6 atoms, 75 k-points, with a search for the band edges over many further k-points): 7 s on 16 vCPUs (AMD EPYC).", "Together these used 5.5 vCPU-minutes."]}}